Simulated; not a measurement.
{"material": "C2/m CuAl(001) on Fm-3m LaH₂(111)", "family": "joints between two conductors", "design": {"substrate": "LaH2", "film": "CuAl", "fit": 1}, "method": "One abrupt interface between two stoichiometric slabs in vacuum, at 0 K, with the film strained to the substrate. Indices are on the axes of each space group's standard setting. Each crystal was relaxed beforehand in r²SCAN+rVV10 in VASP. The learned potential PET-MAD ranked its faces and endings, and with D3 chose the arrangement, and but for magnetic metals and some other magnets set the film's thinning and inner displacements and each slab's far face, which DFT holds as they are. r²SCAN+rVV10 in our DFT code (PAW, 480 eV, dipole correction) relaxed up to 6 Å on each side of the interface, and the same atoms of each slab alone, for up to three pairs of endings. The values are those of the pair with the highest work of separation less the cost of its two cuts, which is the potential's less what the bare slabs gain in DFT.", "check_against_measurements": {"summary": "The works were compared with published values for 30 pairs. The 6 pairs of solid elements, whose values rest on estimated surface energies, were 0.27 J/m² off (root mean square), but the 24 of a metal on a carbide, nitride or boride, mostly measured as liquid drops and then raised by 28% (the median by which the solid metals' calculated surface energies exceed their liquids' measured surface tensions), were 1.3 J/m² too high on average, and their differences hardly beat predicting none (1.15 against 1.26 J/m²). The work functions of 41 faces, nearly all of elements, were 0.31 eV off, and 0.11 eV too low on average. Works between other compounds, and the distance, are unchecked. About a fifth of the library was added after this comparison: most of its magnets, ordered alloys and semimetals, every crystal of over 24 atoms, and those with Pr, Nd or a noble gas.", "properties": {"work of separation": {"bar": "missed, with an error in a change of 1.18 J/m², against a bar of 0.45 and 1.44 for predicting no change", "least_change_taken_as_resolved": "1.45 J/m²"}, "contact potential": {"bar": "missed, with an error in a change of 0.41 eV, against a bar of 0.30 and 0.82 for predicting no change", "least_change_taken_as_resolved": "0.45 eV"}}}, "warnings": ["Nothing tests how far the two crystals would react in time, or whether this interface could be grown. Other faces, endings or oxygen contents can give very different values."], "caution": "Some of these results are doubtful; see the notes after them.", "substrate": {"formula": "LaH2", "space_group": "Fm-3m", "lattice_lengths_A": [5.651, 5.651, 5.651], "face": "(111)", "cells_in_the_ending": 1, "outer_planes_before_relaxing": "H, La at 0.8 Å, H at 1.6 Å", "on_the_relaxed_bare_face": "each element's outermost atom lies at a depth of 0.0 Å for H and 0.9 Å for La", "bare_work_function_eV": 2.58}, "film": {"formula": "CuAl", "space_group": "C2/m", "lattice_lengths_A": [11.932, 4.062, 6.834], "face": "(001)", "cells_in_the_ending": 1, "outer_planes_before_relaxing": "Cu₂, Al₂ at 1.4 Å, Al at 1.7 Å, Cu₂ at 3.0 Å", "on_the_relaxed_bare_face": "each element's outermost atom lies at a depth of 0.0 Å for Cu and 1.0 Å for Al", "note": "The lattice lengths are the unstrained crystal's, and the bare levels the strained film's.", "bare_work_function_eV": 4.48}, "fit": "5 cells of CuAl(001) on 9 of LaH₂(111), with [150] along [10-1], in 124.4 Å² and 258 atoms; the film is strained by +2.2% and +0.5% in the plane and −0.7% along its normal", "values": {"work_of_separation_J_per_m2": 1.9, "shortest_distance_across_A": 1.65, "contact_potential_eV": 1.9}, "standard_errors": {}, "definitions": {"work_of_separation_J_per_m2": "The energy to part the interface into two relaxed slabs, with the film still strained.", "shortest_distance_across_A": "The shortest distance between an atom of the substrate and one of the film.", "contact_potential_eV": "The film's work function less the substrate's, on the bare faces that join."}, "search": ["the learned potential PET-MAD, with D3's dispersion, relaxed 32 placings of 3 pairs of endings, and has a work of separation of 2.00 J/m² for this one", "LaH₂ ends, before relaxing and in one cell of its face, in H, La at 0.8 Å, H at 1.6 Å", "CuAl ends, before relaxing and in one cell of its face, in Cu₂, Al₂ at 1.4 Å, Al at 1.7 Å, Cu₂ at 3.0 Å"], "other_endings": ["in the same DFT with CuAl ending in Cu₂, CuAl₂ at 1.3 Å, Cu₂ at 2.7 Å, which ranks 0.09 J/m² behind: contact potential +2.23 eV and work of separation 1.92 J/m², with a bare work function of 4.81 eV for CuAl and Cu–H nearest across (its joined cell's furthest atom, of H, moved 1.66 Å; less sure, for a rearranged joined cell)", "in the same DFT with CuAl ending in CuAl₂, Cu₂ at 1.3 Å, Al₂ at 2.7 Å, which ranks 0.30 J/m² behind: contact potential +1.46 eV and work of separation 1.61 J/m², with a bare work function of 4.04 eV for CuAl and Cu–H nearest across (its joined cell's furthest atom, of H, moved 1.92 Å; less sure, for a rearranged joined cell)"], "bonding": "shortest distance across 1.65 Å (Cu–H, the film's atom first); contacts within 1.17 times their covalent radii and 0.7 Å of both atoms' shortest: Cu–H 3.2 per nm² at 1.65–1.70 Å, Cu–La 8.0 per nm² at 2.76–3.36 Å, Al–La 6.4 per nm² at 3.32–3.82 Å", "structure": {"cell_A": [[11.987, 0.0, 0.0], [-5.994, 10.381, 0.0], [0.0, 0.0, 43.2]], "symbols": "H La H H La H H La H H La H H La H H La H H La H H La H H La H H La H H La H H La H H La H H La H H La H H La H H La H H La H H La H H La H H La H H La H H La H H La H H La H H La H H La H H La H H La H H La H H La H H La H H La H H La H H La H H La H Al Cu Al Cu Cu Al Al Al Cu Cu Al Cu Al Cu Cu Al Al Al Cu Cu Al Cu Al Cu Cu Al Al Al Cu Cu Al Cu Al Cu Cu Al Al Al Cu Cu Al Cu Al Cu Cu Al Al Al Cu Cu Al Cu Al Cu Cu Al Al Al Cu Cu Al Cu Al Cu Cu Al Al Al Cu Cu Al Cu Al Cu Cu Al Al Al Cu Cu Al Cu Al Cu Cu Al Al Al Cu Cu Al Cu Al Cu Cu Al Al Al Cu Cu Al Cu Al Cu Cu Al Al Al Cu Cu Al Cu Al Cu Cu Al Al Al Cu Cu Al Cu Al Cu Cu Al Al Al Cu Cu Al Cu Al Cu Cu Al Al Al Cu Cu Al Cu Al Cu Cu Al Al Al Cu Cu", "substrate_atoms": 108, "positions_from_the_learned_potential_A": [[-0.0, 2.31, 7.61], [5.99, 10.38, 8.51], [1.99, 1.15, 9.23], [-0.0, 0.0, 10.85], [2.0, 1.15, 11.7], [0.0, 2.31, 12.52], [2.0, 1.15, 14.15], [0.02, 2.32, 14.94], [5.98, 10.37, 15.69], [0.09, 2.4, 17.39], [0.07, 0.06, 18.13], [2.12, 1.22, 18.71], [-2.0, 5.77, 7.61], [9.99, 3.46, 8.51], [-0.01, 4.61, 9.23], [-2.0, 3.46, 10.85], [0.0, 4.61, 11.7], [-2.0, 5.77, 12.52], [0.0, 4.61, 14.15], [-2.0, 5.76, 14.92], [9.98, 3.45, 15.74], [-2.02, 5.78, 17.33], [-1.94, 3.49, 18.19], [0.15, 4.67, 18.8], [-4.0, 9.23, 7.61], [7.99, 6.92, 8.51], [-2.01, 8.07, 9.23], [-4.0, 6.92, 10.85], [-2.0, 8.07, 11.7], [-4.0, 9.23, 12.52], [-2.0, 8.07, 14.15], [-3.99, 9.22, 14.91], [7.99, 6.92, 15.8], [-3.99, 9.2, 17.32], [7.93, 6.88, 18.34], [-2.08, 8.01, 18.35], [3.99, 2.31, 7.61], [-2.0, 10.38, 8.51], [5.98, 1.15, 9.23], [4.0, 0.0, 10.85], [6.0, 1.15, 11.7], [4.0, 2.31, 12.52], [5.99, 1.15, 14.15], [4.0, 2.3, 14.92], [-2.0, 10.37, 15.72], [4.06, 2.26, 17.32], [-2.01, 10.25, 18.16], [5.91, 1.1, 18.87], [1.99, 5.77, 7.61], [2.0, 3.46, 8.51], [3.99, 4.61, 9.23], [2.0, 3.46, 10.85], [4.0, 4.61, 11.7], [2.0, 5.77, 12.52], [4.0, 4.61, 14.15], [2.01, 5.77, 14.93], [2.02, 3.47, 15.77], [2.03, 5.85, 17.35], [2.11, 3.51, 18.24], [4.05, 4.65, 18.57], [-0.0, 9.23, 7.61], [-0.0, 6.92, 8.51], [1.99, 8.07, 9.23], [-0.0, 6.92, 10.85], [2.0, 8.07, 11.7], [0.0, 9.23, 12.52], [2.0, 8.07, 14.15], [0.03, 9.24, 14.94], [-0.01, 6.92, 15.71], [0.11, 9.28, 17.4], [-0.1, 6.95, 18.15], [1.92, 8.03, 18.87], [7.99, 2.31, 7.61], [2.0, 10.38, 8.51], [9.98, 1.15, 9.23], [7.99, 0.0, 10.85], [9.99, 1.15, 11.7], [7.99, 2.31, 12.52], [9.99, 1.15, 14.15], [7.99, 2.29, 14.97], [8.01, 0.01, 15.83], [7.94, 2.21, 17.43], [8.11, 0.1, 18.66], [10.0, 1.17, 17.67], [5.99, 5.77, 7.61], [5.99, 3.46, 8.51], [7.98, 4.61, 9.23], [5.99, 3.46, 10.85], [7.99, 4.61, 11.7], [5.99, 5.77, 12.52], [7.99, 4.61, 14.15], [6.0, 5.78, 14.95], [6.0, 3.46, 15.7], [5.92, 5.74, 17.42], [6.0, 3.46, 18.14], [7.99, 4.58, 17.42], [3.99, 9.23, 7.61], [3.99, 6.92, 8.51], [5.98, 8.07, 9.23], [4.0, 6.92, 10.85], [6.0, 8.07, 11.7], [4.0, 9.23, 12.52], [5.99, 8.07, 14.15], [3.98, 9.23, 14.98], [4.0, 6.93, 15.79], [3.86, 9.23, 17.43], [4.03, 6.96, 18.28], [5.97, 8.08, 17.47], [7.33, 1.6, 35.59], [9.82, 1.44, 35.57], [7.51, 5.45, 35.41], [8.71, 3.36, 34.46], [6.15, 3.65, 34.43], [9.89, 1.33, 33.11], [7.06, 2.07, 32.87], [7.87, 4.81, 32.63], [8.01, 0.43, 31.42], [9.0, 2.86, 31.4], [5.38, 4.98, 30.15], [7.9, 4.77, 30.12], [6.83, 2.48, 30.09], [8.0, 0.44, 28.85], [8.98, 2.91, 28.79], [7.93, 4.71, 27.54], [9.92, 1.28, 27.33], [7.12, 2.0, 27.13], [6.06, 3.8, 25.88], [7.05, 6.26, 25.82], [8.24, 4.2, 24.57], [7.14, 1.92, 24.59], [9.67, 1.75, 24.51], [6.07, 3.82, 23.33], [7.07, 6.22, 23.37], [7.22, 1.63, 22.1], [7.91, 4.96, 21.59], [10.08, 1.24, 21.42], [8.72, 2.98, 20.6], [6.34, 3.38, 20.84], [6.13, 7.83, 35.59], [-3.36, 7.67, 35.57], [0.31, 1.3, 35.41], [-4.47, 9.59, 34.46], [4.95, 9.88, 34.43], [-3.3, 7.56, 33.11], [5.86, 8.3, 32.87], [0.68, 0.66, 32.63], [6.81, 6.65, 31.42], [-4.18, 9.09, 31.4], [10.18, 0.83, 30.15], [0.71, 0.62, 30.12], [5.63, 8.71, 30.09], [6.8, 6.67, 28.85], [-4.2, 9.14, 28.79], [0.73, 0.56, 27.54], [-3.27, 7.51, 27.33], [5.92, 8.22, 27.13], [4.86, 10.02, 25.88], [-0.15, 2.11, 25.82], [1.03, 0.05, 24.58], [5.96, 8.15, 24.59], [-3.52, 7.96, 24.5], [4.84, 10.03, 23.27], [-0.16, 2.09, 23.29], [6.21, 8.04, 22.05], [0.71, 0.52, 21.72], [-3.11, 7.52, 21.56], [-4.27, 9.22, 20.44], [5.04, 9.51, 20.58], [-1.06, 3.67, 35.59], [1.43, 3.51, 35.57], [-0.89, 7.53, 35.41], [0.32, 5.43, 34.46], [-2.24, 5.72, 34.43], [1.49, 3.41, 33.11], [-1.33, 4.14, 32.87], [-0.52, 6.89, 32.63], [-0.38, 2.5, 31.42], [0.61, 4.94, 31.4], [-3.01, 7.06, 30.15], [-0.49, 6.84, 30.12], [-1.56, 4.56, 30.09], [-0.39, 2.52, 28.85], [0.59, 4.98, 28.79], [-0.46, 6.78, 27.54], [1.53, 3.35, 27.33], [-1.27, 4.07, 27.13], [-2.33, 5.87, 25.88], [-1.35, 8.34, 25.82], [-0.16, 6.29, 24.56], [-1.24, 4.01, 24.57], [1.27, 3.8, 24.5], [-2.32, 5.91, 23.29], [-1.34, 8.36, 23.26], [-1.28, 3.88, 22.01], [-0.42, 6.79, 21.68], [1.44, 3.21, 21.59], [0.41, 4.99, 20.41], [-2.08, 5.54, 20.48], [-2.26, 9.9, 35.59], [0.23, 9.74, 35.57], [3.91, 3.38, 35.41], [5.12, 1.28, 34.46], [2.55, 1.57, 34.43], [0.3, 9.64, 33.11], [-2.53, 10.37, 32.87], [4.28, 2.74, 32.63], [-1.58, 8.73, 31.42], [5.41, 0.79, 31.4], [1.79, 2.9, 30.15], [4.31, 2.69, 30.12], [3.23, 0.41, 30.09], [-1.59, 8.74, 28.85], [5.39, 0.83, 28.79], [4.33, 2.63, 27.54], [0.33, 9.58, 27.33], [-2.47, 10.3, 27.13], [2.47, 1.72, 25.88], [3.45, 4.19, 25.82], [4.62, 2.12, 24.54], [-2.45, 10.24, 24.54], [0.05, 10.03, 24.5], [2.45, 1.73, 23.28], [3.46, 4.14, 23.3], [-2.38, 10.2, 21.94], [4.13, 2.75, 21.49], [0.24, 9.43, 21.46], [5.41, 1.05, 20.46], [2.54, 1.31, 20.35], [2.54, 5.75, 35.59], [5.03, 5.59, 35.57], [2.71, 9.61, 35.41], [3.92, 7.51, 34.46], [1.35, 7.8, 34.43], [5.09, 5.49, 33.11], [2.27, 6.22, 32.87], [3.08, 8.97, 32.63], [3.22, 4.58, 31.42], [4.21, 7.02, 31.4], [0.59, 9.13, 30.15], [3.11, 8.92, 30.12], [2.03, 6.63, 30.09], [3.21, 4.59, 28.85], [4.19, 7.06, 28.79], [3.13, 8.86, 27.54], [5.12, 5.43, 27.33], [2.32, 6.15, 27.13], [1.27, 7.95, 25.88], [8.24, 0.04, 25.82], [3.44, 8.33, 24.55], [2.35, 6.07, 24.54], [4.86, 5.87, 24.51], [1.26, 7.97, 23.24], [2.28, 10.37, 23.46], [2.29, 5.82, 21.97], [2.92, 9.21, 21.62], [5.17, 5.33, 21.58], [4.08, 7.29, 21.04], [1.61, 7.57, 20.46]], "relaxed_positions_A": [[-0.0, 2.31, 7.61], [5.99, 10.38, 8.51], [1.99, 1.15, 9.23], [-0.0, 0.0, 10.85], [2.0, 1.15, 11.7], [0.0, 2.31, 12.52], [2.0, 1.15, 14.15], [0.03, 2.33, 14.93], [5.98, 10.39, 15.71], [0.09, 2.41, 17.4], [0.07, 0.08, 18.14], [2.11, 1.25, 18.64], [-2.0, 5.77, 7.61], [9.99, 3.46, 8.51], [-0.01, 4.61, 9.23], [-2.0, 3.46, 10.85], [0.0, 4.61, 11.7], [-2.0, 5.77, 12.52], [0.0, 4.61, 14.15], [-1.99, 5.78, 14.92], [9.99, 3.45, 15.74], [-2.04, 5.79, 17.33], [-1.94, 3.52, 18.18], [0.16, 4.66, 18.76], [-4.0, 9.23, 7.61], [7.99, 6.92, 8.51], [-2.01, 8.07, 9.23], [-4.0, 6.92, 10.85], [-2.0, 8.07, 11.7], [-4.0, 9.23, 12.52], [-2.0, 8.07, 14.15], [-3.99, 9.23, 14.91], [7.99, 6.93, 15.8], [-4.01, 9.18, 17.32], [7.93, 6.91, 18.31], [-2.11, 8.01, 18.23], [3.99, 2.31, 7.61], [-2.0, 10.38, 8.51], [5.98, 1.15, 9.23], [4.0, 0.0, 10.85], [6.0, 1.15, 11.7], [4.0, 2.31, 12.52], [5.99, 1.15, 14.15], [3.99, 2.3, 14.91], [-1.98, 10.38, 15.7], [4.07, 2.29, 17.32], [-2.05, 10.25, 18.1], [5.87, 1.1, 18.84], [1.99, 5.77, 7.61], [2.0, 3.46, 8.51], [3.99, 4.61, 9.23], [2.0, 3.46, 10.85], [4.0, 4.61, 11.7], [2.0, 5.77, 12.52], [4.0, 4.61, 14.15], [2.0, 5.77, 14.93], [2.02, 3.48, 15.76], [2.03, 5.87, 17.35], [2.12, 3.53, 18.19], [4.06, 4.68, 18.54], [-0.0, 9.23, 7.61], [-0.0, 6.92, 8.51], [1.99, 8.07, 9.23], [-0.0, 6.92, 10.85], [2.0, 8.07, 11.7], [0.0, 9.23, 12.52], [2.0, 8.07, 14.15], [0.04, 9.25, 14.93], [0.01, 6.94, 15.71], [0.09, 9.28, 17.4], [-0.14, 6.95, 18.14], [1.9, 8.01, 18.86], [7.99, 2.31, 7.61], [2.0, 10.38, 8.51], [9.98, 1.15, 9.23], [7.99, 0.0, 10.85], [9.99, 1.15, 11.7], [7.99, 2.31, 12.52], [9.99, 1.15, 14.15], [7.98, 2.29, 14.95], [8.0, 0.01, 15.89], [7.94, 2.22, 17.43], [8.06, 0.09, 18.57], [10.0, 1.19, 17.88], [5.99, 5.77, 7.61], [5.99, 3.46, 8.51], [7.98, 4.61, 9.23], [5.99, 3.46, 10.85], [7.99, 4.61, 11.7], [5.99, 5.77, 12.52], [7.99, 4.61, 14.15], [5.98, 5.77, 14.94], [5.99, 3.45, 15.74], [5.89, 5.74, 17.44], [5.99, 3.46, 18.2], [7.96, 4.58, 17.4], [3.99, 9.23, 7.61], [3.99, 6.92, 8.51], [5.98, 8.07, 9.23], [4.0, 6.92, 10.85], [6.0, 8.07, 11.7], [4.0, 9.23, 12.52], [5.99, 8.07, 14.15], [3.97, 9.23, 14.96], [3.98, 6.93, 15.83], [3.87, 9.25, 17.44], [4.0, 6.98, 18.33], [5.93, 8.09, 17.47], [7.32, 1.57, 35.62], [9.82, 1.41, 35.61], [7.5, 5.42, 35.45], [8.71, 3.33, 34.49], [6.14, 3.62, 34.46], [9.88, 1.3, 33.14], [7.06, 2.04, 32.9], [7.87, 4.78, 32.66], [8.01, 0.4, 31.45], [8.99, 2.83, 31.43], [5.38, 4.95, 30.18], [7.9, 4.74, 30.15], [6.82, 2.45, 30.12], [7.99, 0.41, 28.88], [8.98, 2.88, 28.82], [7.92, 4.68, 27.57], [9.91, 1.25, 27.37], [7.11, 1.96, 27.16], [6.05, 3.77, 25.91], [7.04, 6.23, 25.86], [8.24, 4.18, 24.6], [7.13, 1.89, 24.58], [9.67, 1.72, 24.56], [6.05, 3.8, 23.38], [7.05, 6.18, 23.41], [7.26, 1.49, 22.03], [7.89, 5.0, 21.55], [10.12, 1.25, 21.4], [8.72, 2.98, 20.64], [6.33, 3.33, 20.93], [6.13, 7.8, 35.62], [-3.37, 7.64, 35.61], [0.31, 1.27, 35.45], [-4.48, 9.56, 34.49], [4.94, 9.85, 34.46], [-3.31, 7.53, 33.14], [5.86, 8.27, 32.9], [0.67, 0.63, 32.66], [6.81, 6.62, 31.45], [-4.19, 9.06, 31.43], [10.17, 0.8, 30.18], [0.7, 0.59, 30.15], [5.62, 8.68, 30.12], [6.79, 6.64, 28.88], [-4.21, 9.11, 28.82], [0.73, 0.53, 27.57], [-3.27, 7.47, 27.37], [5.91, 8.19, 27.16], [4.86, 9.99, 25.91], [-0.15, 2.08, 25.86], [1.01, 0.03, 24.62], [5.95, 8.13, 24.6], [-3.52, 7.93, 24.54], [4.83, 9.99, 23.28], [-0.18, 2.09, 23.3], [6.27, 7.98, 22.01], [0.74, 0.48, 21.78], [-3.04, 7.53, 21.49], [-4.27, 9.23, 20.41], [5.05, 9.48, 20.62], [-1.07, 3.64, 35.62], [1.42, 3.48, 35.61], [-0.89, 7.5, 35.45], [0.32, 5.4, 34.49], [-2.25, 5.69, 34.46], [1.49, 3.38, 33.14], [-1.34, 4.11, 32.9], [-0.53, 6.86, 32.66], [-0.39, 2.47, 31.45], [0.6, 4.91, 31.43], [-3.02, 7.03, 30.18], [-0.49, 6.81, 30.15], [-1.57, 4.53, 30.12], [-0.4, 2.49, 28.88], [0.59, 4.95, 28.82], [-0.47, 6.75, 27.57], [1.52, 3.32, 27.37], [-1.28, 4.04, 27.16], [-2.34, 5.84, 25.91], [-1.35, 8.31, 25.86], [-0.18, 6.29, 24.6], [-1.24, 3.99, 24.6], [1.26, 3.76, 24.54], [-2.33, 5.89, 23.29], [-1.37, 8.34, 23.26], [-1.29, 3.88, 22.0], [-0.41, 6.73, 21.74], [1.39, 3.16, 21.55], [0.4, 4.99, 20.36], [-2.08, 5.55, 20.44], [-2.27, 9.87, 35.62], [0.23, 9.71, 35.61], [3.9, 3.35, 35.45], [5.11, 1.25, 34.49], [2.55, 1.54, 34.46], [0.29, 9.61, 33.14], [-2.53, 10.34, 32.9], [4.27, 2.71, 32.66], [-1.58, 8.7, 31.45], [5.4, 0.76, 31.43], [1.78, 2.87, 30.18], [4.3, 2.66, 30.15], [3.22, 0.37, 30.12], [-1.6, 8.71, 28.88], [5.38, 0.8, 28.82], [4.32, 2.6, 27.57], [0.32, 9.55, 27.37], [-2.48, 10.27, 27.16], [2.46, 1.69, 25.91], [3.44, 4.16, 25.86], [4.6, 2.1, 24.57], [-2.46, 10.21, 24.58], [0.05, 9.99, 24.52], [2.43, 1.7, 23.31], [3.44, 4.11, 23.32], [-2.41, 10.19, 21.92], [4.08, 2.72, 21.49], [0.15, 9.36, 21.4], [5.36, 1.04, 20.43], [2.5, 1.3, 20.29], [2.53, 5.72, 35.62], [5.02, 5.56, 35.61], [2.7, 9.57, 35.45], [3.91, 7.48, 34.49], [1.35, 7.77, 34.46], [5.08, 5.46, 33.14], [2.26, 6.19, 32.9], [3.07, 8.94, 32.66], [3.21, 4.55, 31.45], [4.2, 6.98, 31.43], [0.58, 9.1, 30.18], [3.1, 8.89, 30.15], [2.02, 6.6, 30.12], [3.2, 4.56, 28.88], [4.18, 7.03, 28.82], [3.12, 8.83, 27.57], [5.12, 5.4, 27.37], [2.32, 6.12, 27.16], [1.26, 7.92, 25.91], [8.24, 0.01, 25.86], [3.43, 8.3, 24.59], [2.33, 6.04, 24.54], [4.84, 5.85, 24.56], [1.27, 7.95, 23.24], [2.29, 10.32, 23.51], [2.3, 5.73, 21.89], [2.86, 9.27, 21.56], [5.15, 5.31, 21.6], [4.05, 7.3, 21.15], [1.58, 7.55, 20.46]], "largest_force_eV_per_A": 0.05}, "notes_on_the_results": {"warnings": ["The joined cell has rearranged, moving an atom of H in LaH₂ by 1.6 Å, and another search could end elsewhere."]}, "run_times": ["structure search with the learned potential PET-MAD and D3 (258 atoms): 749 s on 16 vCPUs (AMD EPYC).", "r²SCAN+rVV10 relaxation of a slab in our DFT code, 7 runs (108 to 258 atoms): 34 to 1,611 s each on 16 vCPUs (AMD EPYC, Intel Xeon).", "r²SCAN+rVV10 single point of a slab in our DFT code, 3 runs (258 atoms): 343 to 619 s each on 60 vCPUs (AMD EPYC).", "r²SCAN+rVV10 single point of a slab in our DFT code, 4 runs (108 to 150 atoms): 32 to 528 s each on 16 vCPUs (AMD EPYC, Intel Xeon)."]}